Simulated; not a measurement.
{"formula": "Ti4ZnC2", "space_group": "Cmcm", "property": "orbital make-up of the electronic states", "method": {"name": "r²SCAN, with Löwdin's projections of the states", "program": "our DFT code", "known_error": "In our tests on 61 crystals, our DFT code and VASP agreed within 0.05 eV on a centre and 1 point on a share nine times in ten, but another choice of orbitals often changes a share by 10 to 60% of itself, and typically moves a centre by 0.1 eV, or by 0.3 for an early metal's d and 0.7 for a metal's p."}, "notes": ["Our DFT code projects the states on free atoms' orbitals, made orthogonal by Löwdin's method, and our own script averages over energy, so counts and shares are approximate.", "A shell's centre is the mean energy of the middle 80% of its filled states, over all its element's atoms, and its marks are the means around their 10% and 90% points. Its count includes its share of the bonds, so a formally empty shell has one too.", "In our tests against measurement (in arXiv:1505.05245 and arXiv:2007.11150), r²SCAN put the d states of Zn and Cd 1.6 to 3.2 eV too high.", "Energies are from the Fermi level, and states are counted down to −17 eV. A shell may have gaps between its marks, so its centre is a mean and needn't be a level. Weight in a distant band can pull a mark far out, and the centre too.", "Densities of states are of both spins, and are converged to about 5%, except beside narrow peaks and in dips. Those at the Fermi level are averaged over about 0.1 eV, so beside a steep edge they take in its tail.", "The rest of the states lies in shells that aren't named, such as most elements' outer s, or in no orbital, as between the atoms. Most metals' empty p shells aren't projected on, so their neighbours' counts and shares take in part of that weight."], "values": {"filled_shells": {"Ti 3d": {"electrons_per_atom": 2.9, "centre_eV": -1.97, "lower_mark_eV": -5.9, "upper_mark_eV": -0.4}, "Zn 3d": {"electrons_per_atom": 9.9, "centre_eV": -7.25, "lower_mark_eV": -7.4, "upper_mark_eV": -7.1}, "C 2p": {"electrons_per_atom": 3.4, "centre_eV": -3.17, "lower_mark_eV": -4.6, "upper_mark_eV": -2.0}}, "states_at_the_fermi_level_per_eV_per_atom": 0.47, "mean_states_per_eV_per_atom_in_ranges_from_the_fermi_level": {"−1.5 to 0 eV": 0.71, "−0.3 to 0 eV": 0.46, "0 to 0.3 eV": 0.51, "0 to 1.5 eV": 0.54}, "shares_at_the_fermi_level_percent": {"Ti 3d": 88, "C 2p": 4, "Zn 3d": 1, "the rest": 8}, "states_at_the_fermi_level_per_eV_per_atom_of_its_element": {"Ti 3d": 0.72, "Zn 3d": 0.028, "C 2p": 0.063}}, "structure": {"cell": {"a": 3.143, "b": 10.46, "c": 11.013}, "sites": [["Ti", "4a", 0, 0, 0], ["Ti", "4c", 0, 0.4197, 0.25], ["Ti", "8f", 0, 0.2584, 0.605], ["Zn", "4c", 0, 0.1125, 0.25], ["C", "8f", 0, 0.3651, 0.0591]], "relaxed_in": "r²SCAN", "starting_structure": "a calculated one from the Alexandria database"}, "ground_state": {"method": "r²SCAN", "program": "our DFT code", "energy_above_hull_meV_per_atom": 41, "magnetic_order": "none"}, "notes_on_the_results": {"notes": ["Within 1.5 eV of the Fermi level the density of states, per eV and atom and averaged over about 0.1 eV, is highest (1.11) at −0.80 eV. It stays above half of that from −1.28 to −0.33 eV. Within 1.5 eV of the Fermi level it is lowest (0.40) at the lower end of that range."]}, "run_times": {"this_property": ["Our DFT code, r²SCAN single point with density of states (14 atoms, 576 k-points, 2,904-point k-mesh for the density of states): 49 s on 16 vCPUs (AMD EPYC)."]}}